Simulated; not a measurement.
{"formula": "LaNbAsO", "space_group": "P4/nmm", "property": "magnetic ground state among collinear orders", "method": {"name": "r²SCAN", "program": "dft", "known_error": "On metals with no moment on V to Ni or in an f shell in our tests, it told rightly whether a magnet has a net moment or is an antiferromagnet in 4 of 7, gave moments to 7 of 18 that have no magnetic order, and made weak magnets' moments several times too large. Its competing phases and elements may have used one too. Put on one zero, their energies agreed within 0.13 meV per atom in nine of ten, but about one magnetic run in fifty ended in another state."}, "notes": ["The moments are spins alone, and a site's is that within a sphere whose radius is about 0.4 of its atom's shortest bond."], "caution": "Some of these results are doubtful; see the notes after them.", "values": {"magnetic_order": "antiferromagnetic", "kind_of_order_is_decided_in_this_method": false, "net_moment_μB_per_formula_unit": 0.0, "site_moments_μB": {"Nb": [0.16, -0.16]}, "list_of_orders": [{"order": "the ground state's order (spins opposed in all of the Nb–Nb pairs at 9.54 Å)", "energy_meV_per_magnetic_atom": -1.2}, {"order": "parallel spins", "energy_meV_per_magnetic_atom": 0}, {"order": "no moments", "energy_meV_per_magnetic_atom": 1.6}]}, "structure": {"origin_choice": 2, "cell": {"a": 4.059, "c": 9.536}, "sites": [["La", "2c", 0.25, 0.25, 0.371], ["Nb", "2a", 0.75, 0.25, 0], ["As", "2c", 0.25, 0.25, 0.8172], ["O", "2b", 0.75, 0.25, 0.5]], "relaxed_in": "r²SCAN", "starting_structure": "a calculated one from the Open Quantum Materials Database"}, "ground_state": {"method": "r²SCAN", "program": "dft", "energy_above_hull_meV_per_atom": 2}, "notes_on_the_results": {"notes": ["By their coarse meshes of k-points, the list's energies can be several meV off.", "The magnetic order is undecided, since the lowest states are too close to rank with confidence. The values are for one of them. Spins are parallel out to 9.08 Å, and opposed in all of the Nb–Nb pairs at 9.54 Å and in all at 9.96 Å. The spins form alternating (001) layers, 9.5 Å apart. DFT often gives a metal weak moments that the real one lacks, so this one's may not be real.", "This is the lowest state found from nine collinear starts. The list's distances and energies, per Nb, are from rougher runs with fewer k-points, on the structure relaxed from parallel spins. With the full k-points, and relaxed only where that promised a gain, this state lies 1.8 meV per Nb below parallel spins. Relaxing this order promised next to no gain, so its structure is the one to which the parallel start relaxed."]}}